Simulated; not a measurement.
{"formula": "Mo2AsS2", "space_group": "P2_1/m", "property": "plasma frequency and Fermi velocity", "method": {"name": "r²SCAN", "program": "The DFT code and BoltzTraP2 26.3.1", "known_error": "In our tests on 28 metals, its plasma frequencies missed the measured ones by 13% in the median and were mostly too high, most of all in the magnets Fe and FeSn, at 1.7 and 2.6 times the measured."}, "notes": ["BoltzTraP2 interpolated the bands from 338 irreducible k-points. The sums over the Fermi surface are at 300 K, without spin–orbit coupling. The plasma frequency is Drude's, unscreened. All electrons are taken to have one mean free path λ, which isn't calculated. Correlations that make electrons heavier are left out."], "structure": {"cell": {"a": 6.323, "b": 3.201, "c": 8.761, "beta": 103.33}, "sites": [["Mo", "2e", 0.1084, 0.25, 0.1228], ["Mo", "2e", 0.3237, 0.25, 0.5139], ["As", "2e", 0.9857, 0.25, 0.6539], ["S", "2e", 0.4974, 0.25, 0.3021], ["S", "2e", 0.7337, 0.25, 0.0168]], "relaxed_in": "r²SCAN", "starting_structure": "a calculated one from the Alexandria database"}, "values": {"plasma_frequency_eV": 2.64, "rms_fermi_velocity_1e5_m_per_s": 3.77, "resistivity_times_mean_free_path_1e-16_ohm_m2": 29.1, "lowest_plasma_frequency_eV": 1.22, "highest_plasma_frequency_eV": 3.44, "resistivity_times_mean_free_path_along_best_axis_1e-16_ohm_m2": 18.3, "resistivity_times_mean_free_path_along_worst_axis_1e-16_ohm_m2": 100}, "ground_state": {"method": "r²SCAN", "program": "dft", "energy_above_hull_meV_per_atom": 42, "magnetic_order": "none"}, "notes_on_the_results": {"notes": ["The plasma frequency is 3.44 eV along b, 2.76 along [101] and 1.22 at 20° from [10−1], with a root mean square of 2.64. On their own k-mesh, these sums have 0.33 states per eV and atom at the Fermi level.", "The resistivity times λ is 18.3 × 10⁻¹⁶ Ω m² along b, 26.0 along [101] and 100 at 19° from [10−1], with a harmonic mean of 29.1."]}, "run_times": {"this_property": ["r²SCAN single point with band energies, 3 runs (10 atoms, 280 k-points): from 9 s (bands at 124 k-points) to 16 s (bands at 320 k-points) on 16 vCPUs (AMD EPYC), summing to 36 s.", "BoltzTraP2, band interpolation and Boltzmann transport, 2 runs (10 atoms, 5 bands): 3 s (124 irreducible k-points) and 3 s (338 irreducible k-points) on 4 vCPUs (AMD EPYC).", "Together these used 10 vCPU-minutes."]}}